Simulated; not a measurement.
{"formula": "ScAl7N8", "space_group": "Cm", "property": "a dopant's or impurity's charge states, levels and formation energy", "of": {"defect": "interstitial C"}, "series": ["Guests between the atoms in ScAl7N8 (Cm)", "C between the atoms in different crystals"], "results": {"r²SCAN": {"method": {"name": "r²SCAN supercell at one k-point, searched from several starting structures in PBEsol, corrected for its size, and set against HSE06's band edges, with the energies of the states that are stable or nearly so from a larger supercell of 128 atoms", "program": "VASP 6.6.1 for the supercells and the alignment of the band edges, and our DFT code for the host's permittivities, gap in HSE06 and competing phases, with our own scripts for the search, the relaxations and the size correction", "known_error": "As it's run here, against 10 measured levels of interstitials (all in Si or Ge), this method was 0.08 eV off on average, or 7% of the gap (18% at worst), where guessing mid-gap is 27% off. Any that it didn't find in the gap (2) count as at its edge. That passed our mark. The tests of the method as it's run here weren't blind: the calculation, and our rules for which values count, were refined after results on those cases had been seen, though nothing was fitted to them. Formation energies were checked only for 8 interstitial 3d metals in Si, and were 0.43 eV (16%) from measured ones on average, and mostly too low.", "formation_energies": "They are VASP's, all lowered by 0.01 eV, which is our DFT code's difference from it on single points at a charge of +1, each with its own elements. That is because VASP's PAW files here are lighter."}, "values": {"host_band_gap_in_HSE06_eV": 5.35, "stable_charges": [4, 3, 2, 1, 0, -1, -2], "transition_levels": [{"charges": "+4/+3", "above_valence_band_eV": 1.03, "below_conduction_band_eV": 4.32}, {"charges": "+3/+2", "above_valence_band_eV": 1.42, "below_conduction_band_eV": 3.92}, {"charges": "+2/+1", "above_valence_band_eV": 2.19, "below_conduction_band_eV": 3.15}, {"charges": "+1/0", "above_valence_band_eV": 2.78, "below_conduction_band_eV": 2.56}, {"charges": "0/-1", "above_valence_band_eV": 3.57, "below_conduction_band_eV": 1.77}, {"charges": "-1/-2", "above_valence_band_eV": 4.15, "below_conduction_band_eV": 1.19}], "formation_energy_with_fermi_level_at_valence_band_top_eV": {"+4": -2.09, "+3": -1.06, "+2": 0.37, "+1": 2.56, "0": 5.34, "-1": 8.92, "-2": 13.07, "-3": 19.36, "-4": 24.35}, "formation_energy_with_fermi_level_in_mid_gap_eV": 5.23, "growth_for_these_energies": {"favours_the_defect": "most", "chemical_potentials_from_elements_at_0_K_eV": {"C": 0.0}, "in_equilibrium_with": ["elemental C"]}, "unpaired_electrons": {"+4": 0, "+3": 1, "+2": 0, "+1": 1, "0": 2, "-1": 1, "-2": 0}, "capture_of_a_carrier": {"charge_before": 0, "captures": "hole", "zero_phonon_line_eV": 2.78, "relaxation_energy_eV": 0.82, "mean_phonon_energy_meV": 118, "huang_rhys_factor": 7.0, "classical_barrier_to_nonradiative_capture_eV": 1.17, "emission_peak_if_radiative_eV": 1.96, "emission_width_at_300_K_eV": 0.74}}, "bader_charges": {"method": "Bader's partition of r²SCAN's density in our DFT code, on VASP's structures and spins, in units of e. They are usually much smaller than formal charges.", "by_the_cell's_charge": {"+4": {"guest": 1.34, "nearest_neighbours": [{"element": "N", "count": 3, "mean_charge": -1.86, "in_the_perfect_crystal": -2.34}]}, "+3": {"guest": 0.84, "nearest_neighbours": [{"element": "N", "count": 3, "mean_charge": -1.93, "in_the_perfect_crystal": -2.34}]}, "+2": {"guest": 0.27, "nearest_neighbours": [{"element": "N", "count": 3, "mean_charge": -1.99, "in_the_perfect_crystal": -2.34}]}, "+1": {"guest": -0.08, "nearest_neighbours": [{"element": "N", "count": 1, "mean_charge": -1.79, "in_the_perfect_crystal": -2.49}]}, "0": {"guest": -0.68, "nearest_neighbours": [{"element": "N", "count": 1, "mean_charge": -1.85, "in_the_perfect_crystal": -2.49}]}, "−1": {"guest": -1.52, "nearest_neighbours": [{"element": "N", "count": 1, "mean_charge": -1.62, "in_the_perfect_crystal": -2.49}]}, "−2": {"guest": -1.88, "nearest_neighbours": [{"element": "N", "count": 1, "mean_charge": -1.82, "in_the_perfect_crystal": -2.49}]}}}, "second_code": {"method": "Our DFT code repeated the stable states in r²SCAN as single points on VASP's structures and spins, with its own PAW files and its own energies of the elements. It then searched each for a lower electronic state, with the spin free and the atoms held. The structures, the band edges, any change in a larger supercell and any hydrogen-like estimate are taken from the first calculation, so those aren't checked.", "levels_above_valence_band": {"(+4/+3)": {"VASP_eV": 1.03, "dft_eV": 1.1, "difference_as_percent_of_the_gap": 1.3}, "(+3/+2)": {"VASP_eV": 1.42, "dft_eV": 1.46, "difference_as_percent_of_the_gap": 0.7}, "(+2/+1)": {"VASP_eV": 2.19, "dft_eV": 2.17, "difference_as_percent_of_the_gap": -0.5}, "(+1/0)": {"VASP_eV": 2.78, "dft_eV": 2.81, "difference_as_percent_of_the_gap": 0.5}, "(0/−1)": {"VASP_eV": 3.57, "dft_eV": 3.57, "difference_as_percent_of_the_gap": 0.0}, "(−1/−2)": {"VASP_eV": 4.15, "dft_eV": 4.13, "difference_as_percent_of_the_gap": -0.4}}, "formation_energy_from_the_elements_in_mid_gap": {"VASP_eV": 5.25, "dft_eV": 5.23, "difference_as_percent": -0.2}, "search_by_charge": {"+4": "It found no state more than 0.05 eV lower.", "+3": "It found no state more than 0.05 eV lower.", "+2": "It found no state more than 0.05 eV lower.", "+1": "It found no state more than 0.05 eV lower.", "0": "It found no state more than 0.05 eV lower.", "−1": "It found no state more than 0.05 eV lower.", "−2": "It found no state more than 0.05 eV lower."}}, "g0w0": {"method": "Our DFT code ran G₀W₀ from r²SCAN, without spin–orbit coupling, on the host's own cell, with a k-mesh of 3×3×3, and on the defect's closed shells, with the supercell's 64 sites and one k-point. A closed shell's quasiparticle gives the level with the atoms held, and our own code corrects that for the cell's size, taking its charge as a point. VASP's energy of the relaxation that follows is added where an electron leaves, and subtracted where one arrives. A level that takes several electrons at once is the mean of its steps. These levels weren't converged in the cell's size or checked against measurements, and a d or f level can depend strongly on the functional from which G₀W₀ starts.", "host's_gap_eV": 5.98, "levels": {"(+4/+3)": {"r²SCAN's_level_as_percent_of_HSE06's_gap": 19, "G₀W₀'s_level_above_its_valence_band_eV": 1.33, "as_percent_of_its_gap": 22, "steps": [{"from_charge": 4, "to_charge": 3, "G₀W₀'s_level_with_the_atoms_held_eV": 2.24, "r²SCAN's_relaxation_energy_eV": 1.01, "change_in_a_larger_supercell_eV": 0.1}]}, "(+3/+2)": {"r²SCAN's_level_as_percent_of_HSE06's_gap": 27, "G₀W₀'s_level_above_its_valence_band_eV": 1.54, "as_percent_of_its_gap": 26, "steps": [{"from_charge": 2, "to_charge": 3, "G₀W₀'s_level_with_the_atoms_held_eV": 0.45, "r²SCAN's_relaxation_energy_eV": 1.03, "change_in_a_larger_supercell_eV": 0.05}]}, "(+2/+1)": {"r²SCAN's_level_as_percent_of_HSE06's_gap": 41, "G₀W₀'s_level_above_its_valence_band_eV": 2.52, "as_percent_of_its_gap": 42, "steps": [{"from_charge": 2, "to_charge": 1, "G₀W₀'s_level_with_the_atoms_held_eV": 5.16, "r²SCAN's_relaxation_energy_eV": 2.5, "change_in_a_larger_supercell_eV": -0.13}]}, "(−1/−2)": {"r²SCAN's_level_as_percent_of_HSE06's_gap": 78, "G₀W₀'s_level_above_its_valence_band_eV": 4.39, "as_percent_of_its_gap": 73, "steps": [{"from_charge": -2, "to_charge": -1, "G₀W₀'s_level_with_the_atoms_held_eV": 3.48, "r²SCAN's_relaxation_energy_eV": 0.71, "change_in_a_larger_supercell_eV": 0.2}]}}}}, "HSE06": {"method": {"name": "HSE06 supercell at one k-point, with the atoms relaxed from where r²SCAN left them after a search in PBEsol, and corrected for its size, with r²SCAN's changes of energy in a larger supercell of 128 atoms", "program": "Our DFT code, after the semilocal runs in VASP 6.6.1, with our own scripts for the search, the relaxations and the size correction", "known_error": "As it's run here, against 9 measured levels of interstitials (all in Si or Ge), this method was 0.13 eV off on average, or 12% of the gap (28% at worst), where guessing mid-gap is 26% off. Any that it didn't find in the gap (2) count as at its edge. That missed our pass mark, since it lacked over a fifth of the levels. It gave no value for 1 more. The tests of the method as it's run here weren't blind: the calculation, and our rules for which values count, were refined after results on those cases had been seen, though nothing was fitted to them."}, "values": {"host_band_gap_eV": 5.35, "stable_charges": [4, 3, 2, 1, 0, -1, -2], "transition_levels": [{"charges": "+4/+3", "above_valence_band_eV": 1.08, "below_conduction_band_eV": 4.27}, {"charges": "+3/+2", "above_valence_band_eV": 1.38, "below_conduction_band_eV": 3.96}, {"charges": "+2/+1", "above_valence_band_eV": 2.29, "below_conduction_band_eV": 3.06}, {"charges": "+1/0", "above_valence_band_eV": 2.8, "below_conduction_band_eV": 2.55}, {"charges": "0/-1", "above_valence_band_eV": 3.48, "below_conduction_band_eV": 1.86}, {"charges": "-1/-2", "above_valence_band_eV": 4.03, "below_conduction_band_eV": 1.32}], "capture_of_a_carrier": {"charge_before": 0, "captures": "hole", "zero_phonon_line_eV": 2.8, "relaxation_energy_eV": 0.93, "mean_phonon_energy_meV": 127, "huang_rhys_factor": 7.4, "classical_barrier_to_nonradiative_capture_eV": 0.93, "emission_peak_if_radiative_eV": 1.87, "emission_width_at_300_K_eV": 0.82}}}, "DD-RSH-CAM": {"method": {"name": "DD-RSH-CAM supercell at one k-point, with the atoms relaxed from where r²SCAN left them after a search in PBEsol, and corrected for its size, with r²SCAN's changes of energy in a larger supercell of 128 atoms", "program": "Our DFT code, after the semilocal runs in VASP 6.6.1, with our own scripts for the search, the relaxations and the size correction", "known_error": "As it's run here, against 9 measured levels of interstitials (all in Si or Ge), this method was 0.23 eV off on average, or 20% of the gap (54% at worst), and mostly too high, where guessing mid-gap is 26% off. Any that it didn't find in the gap (2) count as at its edge. That missed our pass mark, since it lacked over a fifth of the levels. It gave no value for 1 more. The tests of the method as it's run here weren't blind: the calculation, and our rules for which values count, were refined after results on those cases had been seen, though nothing was fitted to them."}, "values": {"host_band_gap_eV": 6.0, "stable_charges": [4, 3, 2, 1, 0, -1, -2], "transition_levels": [{"charges": "+4/+3", "above_valence_band_eV": 1.63, "below_conduction_band_eV": 4.37}, {"charges": "+3/+2", "above_valence_band_eV": 1.95, "below_conduction_band_eV": 4.05}, {"charges": "+2/+1", "above_valence_band_eV": 2.58, "below_conduction_band_eV": 3.42}, {"charges": "+1/0", "above_valence_band_eV": 3.35, "below_conduction_band_eV": 2.65}, {"charges": "0/-1", "above_valence_band_eV": 4.12, "below_conduction_band_eV": 1.88}, {"charges": "-1/-2", "above_valence_band_eV": 4.65, "below_conduction_band_eV": 1.36}], "capture_of_a_carrier": {"charge_before": 0, "captures": "hole", "zero_phonon_line_eV": 3.35, "relaxation_energy_eV": 1.0, "mean_phonon_energy_meV": 131, "huang_rhys_factor": 7.6, "classical_barrier_to_nonradiative_capture_eV": 1.39, "emission_peak_if_radiative_eV": 2.35, "emission_width_at_300_K_eV": 0.86}}}}, "agreement": "The functionals r²SCAN, HSE06 and DD-RSH-CAM agree that this defect can turn positive (a donor level) or negative (an acceptor level), and that it is stable at a charge of +4, +3, +2, +1, 0, −1 and −2. A level counts here however deep it is, and needn't dope the crystal. Of the levels that can be compared, (+4/+3) differs most: r²SCAN, HSE06 and DD-RSH-CAM put it 19%, 20% and 27% of the way up their gaps, and differ by 8% of the gap. These results aren't independent: the hybrids start from r²SCAN's structures and spins, or from each other's, and try no other charge, and r²SCAN takes HSE06's band edges.", "formation_energy_from_the_elements_in_mid_gap": {"about": "The guest comes from its element at 0 K, and any atom that it replaces returns to its own, so no compound limits their chemical potentials. The Fermi level is in the middle of HSE06's gap, and each method has its own lowest charge there. The elements have r²SCAN's structures and magnetic orders in each method, but for weak moments and moves worth under 0.05 eV, and any change that r²SCAN found in a larger supercell is added in each. Unless it's noted otherwise, the r²SCAN and rev-vdW-DF2 values are VASP's, shifted by our DFT code's difference from it on single points in r²SCAN. The HSE06 value comes from the same code and supercells as its levels, with no dispersion forces. The rev-vdW-DF2 value comes from single points in VASP on r²SCAN's structures and spins, at each charge within 0.5 eV of the lowest in r²SCAN. HSE06's and rev-vdW-DF2's formation energies haven't been checked against measurements.", "r²SCAN": {"program": "VASP, shifted towards our DFT code", "charge": 1, "energy_eV": 5.23}, "HSE06": {"program": "our DFT code", "charge": 1, "energy_eV": 5.29, "by_charge_with_fermi_level_at_valence_band_top_eV": {"+4": -2.14, "+3": -1.06, "+2": 0.32, "+1": 2.61, "0": 5.41, "−1": 8.9, "−2": 12.92}}, "rev-vdW-DF2": {"program": "VASP, shifted towards our DFT code", "charge": 1, "energy_eV": 5.33}, "agreement": {"on_the_sign": "they agree", "spread_eV": 0.1, "spread_as_percent_of_the_mean_size": 2}}, "explaining_quantities": {"about": "These are for the first supercell, and the charges that came out stable, except those whose energy is only an estimate. Each functional relaxes from the last one's structure, and stops once it's predicted to gain under 8 meV more (16 in r²SCAN, after its first step), so distances may be a few hundredths of an Å off its own minimum, or still the last one's. One k-point can split bonds that should be equal, by as much as 6% for a soft centre in a narrow gap, and so a splitting of that size doesn't show a real distortion. A guest's move off its site may be false too. Orbitals are Kohn–Sham ones at the supercell's one k-point, which misses the band edges, and count from that functional's own valence-band top with no correction for the cell's charge, so they aren't transition levels. The nearest atoms needn't all be bonded.", "host_band_edges_on_r²SCAN's_structure_with_the_mean_potentials_aligned": {"r²SCAN": {"valence_band_top_eV": 0.0, "conduction_band_bottom_eV": 4.67}, "HSE06": {"valence_band_top_eV": -0.62, "conduction_band_bottom_eV": 4.72}}, "host_static_permittivity_in_r²SCAN_principal_values": [8.4, 8.5, 10.1], "r²SCAN": {"moments_and_shares": "within VASP's atomic spheres", "by_charge": {"+4": {"nearest_atoms_Å": {"N": [1.37, 1.37, 1.37], "Al": [2.24]}, "largest_move_of_a_host_atom_Å": 0.35, "the_cell's_moment_μB": 0, "highest_filled_orbital": {"eV": -0.24, "percent_on_the_guest": 0}, "lowest_empty_orbital": {"eV": 2.44, "percent_on_the_guest": 38}}, "+3": {"nearest_atoms_Å": {"N": [1.43, 1.44, 1.44], "Al": [2.28]}, "largest_move_of_a_host_atom_Å": 0.31, "the_cell's_moment_μB": 1, "moment_on_the_guest_μB": 0.34, "highest_filled_orbital": {"eV": 1.18, "percent_on_the_guest": 38}, "lowest_empty_orbital": {"eV": 2.82, "percent_on_the_guest": 37}}, "+2": {"nearest_atoms_Å": {"N": [1.52, 1.52, 1.52], "Al": [2.25]}, "largest_move_of_a_host_atom_Å": 0.28, "the_cell's_moment_μB": 0, "highest_filled_orbital": {"eV": 1.17, "percent_on_the_guest": 37}, "lowest_empty_orbital": {"eV": 4.57, "percent_on_the_guest": 1}}, "+1": {"no_atom_moved_in_this_functional": true, "nearest_atoms_Å": {"N": [1.26], "Al": [2.03, 2.07, 2.59]}, "largest_move_of_a_host_atom_Å": 0.74, "the_cell's_moment_μB": 1, "moment_on_the_guest_μB": 0.19, "highest_filled_orbital": {"eV": 1.47, "percent_on_the_guest": 29}, "lowest_empty_orbital": {"eV": 2.65, "percent_on_the_guest": 49}}, "0": {"nearest_atoms_Å": {"N": [1.34], "Al": [1.95, 1.97, 2.52]}, "largest_move_of_a_host_atom_Å": 0.79, "the_cell's_moment_μB": 2, "moment_on_the_guest_μB": 0.53, "highest_filled_orbital": {"eV": 2.07, "percent_on_the_guest": 46}, "lowest_empty_orbital": {"eV": 3.21, "percent_on_the_guest": 29}}, "-1": {"nearest_atoms_Å": {"N": [1.4], "Al": [1.96, 1.98, 1.99]}, "largest_move_of_a_host_atom_Å": 1.01, "the_cell's_moment_μB": 1, "moment_on_the_guest_μB": 0.12, "highest_filled_orbital": {"eV": 2.16, "percent_on_the_guest": 28}, "lowest_empty_orbital": {"eV": 3.12, "percent_on_the_guest": 17}}, "-2": {"nearest_atoms_Å": {"N": [1.48], "Al": [1.94, 1.96, 1.96]}, "largest_move_of_a_host_atom_Å": 1.12, "the_cell's_moment_μB": 0, "highest_filled_orbital": {"eV": 2.46, "percent_on_the_guest": 17}, "lowest_empty_orbital": {"eV": 5.12, "percent_on_the_guest": 0}}}}, "HSE06": {"moments_and_shares": "Hirshfeld's and Voronoi's, in our DFT code", "by_charge": {"+4": {"nearest_atoms_Å": {"N": [1.37, 1.37, 1.37], "Al": [2.24]}, "largest_move_of_a_host_atom_Å": 0.35, "the_cell's_moment_μB": 0, "highest_filled_orbital": {"eV": -0.29, "percent_on_the_guest": 0}, "lowest_empty_orbital": {"eV": 3.35, "percent_on_the_guest": 29}}, "+3": {"nearest_atoms_Å": {"N": [1.44, 1.44, 1.44], "Al": [2.28]}, "largest_move_of_a_host_atom_Å": 0.31, "the_cell's_moment_μB": 1, "moment_on_the_guest_μB": 0.39, "highest_filled_orbital": {"eV": 1.29, "percent_on_the_guest": 34}, "lowest_empty_orbital": {"eV": 3.51, "percent_on_the_guest": 33}}, "+2": {"nearest_atoms_Å": {"N": [1.52, 1.52, 1.52], "Al": [2.25]}, "largest_move_of_a_host_atom_Å": 0.29, "the_cell's_moment_μB": 0, "highest_filled_orbital": {"eV": 1.23, "percent_on_the_guest": 35}, "lowest_empty_orbital": {"eV": 5.41, "percent_on_the_guest": 2}}, "+1": {"nearest_atoms_Å": {"N": [1.25], "Al": [2.04, 2.07, 2.6]}, "largest_move_of_a_host_atom_Å": 0.73, "the_cell's_moment_μB": 1, "moment_on_the_guest_μB": 0.31, "highest_filled_orbital": {"eV": 1.51, "percent_on_the_guest": 32}, "lowest_empty_orbital": {"eV": 3.67, "percent_on_the_guest": 49}}, "0": {"nearest_atoms_Å": {"N": [1.33], "Al": [1.96, 1.98, 2.52]}, "largest_move_of_a_host_atom_Å": 0.78, "the_cell's_moment_μB": 2, "moment_on_the_guest_μB": 0.79, "highest_filled_orbital": {"eV": 2.18, "percent_on_the_guest": 49}, "lowest_empty_orbital": {"eV": 4.16, "percent_on_the_guest": 30}}, "-1": {"nearest_atoms_Å": {"N": [1.4], "Al": [1.97, 1.98, 1.99]}, "largest_move_of_a_host_atom_Å": 1.01, "the_cell's_moment_μB": 1, "moment_on_the_guest_μB": 0.21, "highest_filled_orbital": {"eV": 2.2, "percent_on_the_guest": 32}, "lowest_empty_orbital": {"eV": 4.0, "percent_on_the_guest": 19}}, "-2": {"nearest_atoms_Å": {"N": [1.49], "Al": [1.93, 1.96, 1.96]}, "largest_move_of_a_host_atom_Å": 1.13, "the_cell's_moment_μB": 0, "highest_filled_orbital": {"eV": 2.44, "percent_on_the_guest": 20}, "lowest_empty_orbital": {"eV": 5.97, "percent_on_the_guest": 4}}}}, "DD-RSH-CAM": {"moments_and_shares": "Hirshfeld's and Voronoi's, in our DFT code", "by_charge": {"+4": {"nearest_atoms_Å": {"N": [1.36, 1.36, 1.36], "Al": [2.24]}, "largest_move_of_a_host_atom_Å": 0.36, "the_cell's_moment_μB": 0, "highest_filled_orbital": {"eV": -0.3, "percent_on_the_guest": 0}, "lowest_empty_orbital": {"eV": 4.36, "percent_on_the_guest": 28}}, "+3": {"nearest_atoms_Å": {"N": [1.44, 1.44, 1.44], "Al": [2.28]}, "largest_move_of_a_host_atom_Å": 0.31, "the_cell's_moment_μB": 1, "moment_on_the_guest_μB": 0.4, "highest_filled_orbital": {"eV": 1.32, "percent_on_the_guest": 34}, "lowest_empty_orbital": {"eV": 4.52, "percent_on_the_guest": 33}}, "+2": {"nearest_atoms_Å": {"N": [1.52, 1.52, 1.52], "Al": [2.25]}, "largest_move_of_a_host_atom_Å": 0.29, "the_cell's_moment_μB": 0, "highest_filled_orbital": {"eV": 1.31, "percent_on_the_guest": 35}, "lowest_empty_orbital": {"eV": 6.35, "percent_on_the_guest": 2}}, "+1": {"nearest_atoms_Å": {"N": [1.24], "Al": [2.05, 2.09, 2.6]}, "largest_move_of_a_host_atom_Å": 0.72, "the_cell's_moment_μB": 1, "moment_on_the_guest_μB": 0.31, "highest_filled_orbital": {"eV": 1.56, "percent_on_the_guest": 33}, "lowest_empty_orbital": {"eV": 4.7, "percent_on_the_guest": 48}}, "0": {"nearest_atoms_Å": {"N": [1.33], "Al": [1.96, 1.99, 2.52]}, "largest_move_of_a_host_atom_Å": 0.78, "the_cell's_moment_μB": 2, "moment_on_the_guest_μB": 0.8, "highest_filled_orbital": {"eV": 2.25, "percent_on_the_guest": 50}, "lowest_empty_orbital": {"eV": 5.18, "percent_on_the_guest": 30}}, "-1": {"nearest_atoms_Å": {"N": [1.4], "Al": [1.97, 1.98, 1.99]}, "largest_move_of_a_host_atom_Å": 1.01, "the_cell's_moment_μB": 1, "moment_on_the_guest_μB": 0.2, "highest_filled_orbital": {"eV": 2.34, "percent_on_the_guest": 34}, "lowest_empty_orbital": {"eV": 5.07, "percent_on_the_guest": 18}}, "-2": {"nearest_atoms_Å": {"N": [1.49], "Al": [1.94, 1.96, 1.97]}, "largest_move_of_a_host_atom_Å": 1.13, "the_cell's_moment_μB": 0, "highest_filled_orbital": {"eV": 2.59, "percent_on_the_guest": 21}, "lowest_empty_orbital": {"eV": 6.92, "percent_on_the_guest": 3}}}}}, "structure": {"host": {"relaxed_in": "r²SCAN", "relaxed_by": "our DFT code", "cell": {"a": 10.037, "b": 6.322, "c": 7.426, "beta": 132.42}, "sites": [["Sc", "2a", 0, 0, 0], ["Al", "2a", 0.0914, 0, 0.6677], ["Al", "2a", 0.5068, 0, 0.0055], ["Al", "2a", 0.5827, 0, 0.6645], ["Al", "4b", 0.2545, 0.253, 0.5017], ["Al", "4b", 0.3413, 0.2476, 0.1728], ["N", "2a", 0.2063, 0, 1.0004], ["N", "2a", 0.2828, 0, 0.6684], ["N", "2a", 0.7005, 0, 0.0034], ["N", "2a", 0.7621, 0, 0.6476], ["N", "4b", 0.0329, 0.2643, 0.1804], ["N", "4b", 0.4455, 0.2523, 0.5034]], "starting_structure": "an ordered model of a disordered alloy, made by putting other elements into a structure from the Materials Project or the Crystallography Open Database and relaxing it with the learned potential PET-OMat"}, "defect_in_r²SCAN": {"supercell_vectors_Å": [[-5.012, 6.322, 5.48], [5.012, 6.322, -5.48], [-5.026, 6.322, -5.484]], "the_16_nearest_atoms_from_the_guest_by_charge_Å": {"+4": [["N", 0.04, 0.0, 1.37], ["N", 0.08, 1.18, -0.68], ["N", 0.08, -1.18, -0.68], ["Al", 0.87, -1.78, 1.04], ["Al", 0.87, 1.78, 1.04], ["Al", 0.91, 0.0, -2.08], ["Al", -2.04, -1.56, -0.89], ["Al", -2.05, 1.56, -0.89], ["Al", -2.09, 0.0, 1.81], ["N", -2.33, 0.0, -1.84], ["N", -2.42, 1.61, 0.94], ["N", -2.42, -1.61, 0.94], ["N", 2.68, 1.59, 0.94], ["N", 2.68, -1.59, 0.94], ["N", 2.75, 0.0, -1.85], ["Sc", 0.59, 3.08, -1.79]], "+3": [["N", 0.25, 0.0, 1.41], ["N", 0.29, -1.22, -0.7], ["N", 0.29, 1.22, -0.7], ["Al", 1.08, -1.73, 1.01], ["Al", 1.08, 1.73, 1.01], ["Al", 1.12, 0.0, -2.01], ["Al", -1.74, 1.55, -0.88], ["Al", -1.74, -1.55, -0.88], ["Al", -1.78, 0.0, 1.79], ["N", -2.11, 0.0, -1.86], ["N", -2.2, 1.61, 0.94], ["N", -2.2, -1.61, 0.94], ["N", 2.91, -1.59, 0.94], ["N", 2.91, 1.59, 0.94], ["N", 2.97, 0.0, -1.84], ["Sc", 0.82, 3.07, -1.78]], "+2": [["N", 0.52, -1.24, -0.71], ["N", 0.48, 0.0, 1.44], ["N", 0.51, 1.24, -0.71], ["Al", -1.48, -1.48, -0.85], ["Al", -1.48, 1.48, -0.85], ["Al", -1.51, 0.0, 1.72], ["Al", 1.29, -1.7, 0.99], ["Al", 1.29, 1.7, 0.99], ["Al", 1.32, 0.0, -1.97], ["N", -1.94, 0.0, -1.91], ["N", -2.02, 1.65, 0.95], ["N", -2.02, -1.64, 0.96], ["N", 3.12, -1.59, 0.94], ["N", 3.12, 1.59, 0.94], ["N", 3.19, 0.0, -1.84], ["Sc", 1.02, -3.06, -1.78]], "+1": [["N", 0.97, 0.03, 0.81], ["Al", 0.93, 0.01, -1.81], ["Al", -2.04, 0.01, 0.31], ["Al", 1.12, -1.8, 1.49], ["Al", 1.13, 1.84, 1.5], ["N", -2.27, 0.02, -1.58], ["N", 0.3, -1.62, -2.46], ["N", 0.3, 1.65, -2.45], ["N", -2.27, -1.49, 1.36], ["N", -2.27, 1.52, 1.36], ["N", 0.48, -3.11, 0.36], ["N", 2.77, 0.02, -1.61], ["N", 0.48, 3.15, 0.36], ["Al", -1.62, -1.58, -2.41], ["Al", -1.62, 1.61, -2.41], ["Sc", 3.34, 0.02, 0.37]], "0": [["N", 1.01, 0.06, 0.87], ["Al", -1.93, 0.04, 0.31], ["Al", 0.92, 0.04, -1.74], ["Al", 1.15, -1.7, 1.46], ["Al", 1.16, 1.81, 1.47], ["N", -2.25, 0.05, -1.57], ["N", 0.35, -1.59, -2.47], ["N", 0.35, 1.67, -2.46], ["N", -2.27, -1.45, 1.38], ["N", -2.26, 1.54, 1.37], ["N", 0.54, -3.1, 0.37], ["N", 2.79, 0.05, -1.62], ["N", 0.53, 3.19, 0.38], ["Al", -1.58, -1.54, -2.4], ["Al", -1.58, 1.63, -2.4], ["Sc", 3.32, 0.05, 0.39]], "-1": [["N", -1.21, 0.7, 0.14], ["Al", 0.21, -1.68, 0.99], ["Al", 0.17, 0.0, -1.97], ["Al", 0.21, 1.72, 0.97], ["Sc", 2.32, 0.04, 0.01], ["N", 2.04, 0.01, -2.05], ["N", 2.08, -1.72, 1.06], ["Al", -2.93, 0.11, 0.07], ["N", 2.13, 1.8, 1.06], ["N", -0.37, -3.17, 0.02], ["N", -0.5, -1.56, 2.76], ["N", -0.5, 1.61, -2.74], ["N", -0.5, -1.58, -2.76], ["N", -0.51, 1.62, 2.77], ["N", -0.22, 3.28, -0.01], ["N", -3.1, 0.01, -1.84]], "-2": [["N", -1.26, 0.75, 0.22], ["Al", 0.18, -0.03, -1.93], ["Al", 0.18, 1.67, 1.02], ["Al", 0.2, -1.66, 1.02], ["Sc", 2.22, 0.0, 0.02], ["Al", -2.91, 0.09, 0.13], ["N", 2.07, -0.04, -2.06], ["N", 2.09, -1.78, 1.09], ["N", 2.12, 1.76, 1.1], ["N", -0.5, 1.57, -2.73], ["N", -0.36, -3.19, 0.06], ["N", -0.5, -1.62, -2.74], ["N", -0.51, -1.6, 2.79], ["N", -0.19, 3.25, 0.03], ["N", -0.5, 1.59, 2.84], ["N", -3.12, -0.04, -1.81]]}}}, "notes": {"on all the methods": ["Charges from +4 to −4 were calculated, in a supercell of 64 atoms whose images lie 9.8 Å apart. There, at one mean-value k-point, away from Γ, VASP relaxed 233 defect structures with PBEsol, and then, with r²SCAN, the best at each charge that the defect held. A relaxation stops, often at its first step in the second functional, once it is predicted to gain under 4 meV more in the first or 8 meV in the second (16 after its first step), and that gain is counted. One that runs out of steps may have up to 50 meV left. The size correction (after Kumagai and Oba) uses a static permittivity of 8.4 to 10.1 by axis. Of the structures in PBEsol, 84 began from random places, at charges of +4, +3, +2, +1, 0, −1 and −2, and eight of these came to no usable end. Where PBEsol left other forms near the best there, the lowest few were relaxed in r²SCAN too. Last, 15 in PBEsol began from the best structure of a nearby charge. That stage, with its finds carried to nearby charges, lowered the first supercell's own state by 0.17 eV at +1 and 0.33 eV at 0.", "Only its likeliest places and some random ones were calculated, so a lower one may have been missed.", "A guest that takes a host atom's site, and leaves that atom between the others, can count as this defect too, but the search often misses such forms. The values aren't compared with those of the two as separate defects, which may cost less.", "Only the nearest neighbours are listed, so longer bonds may be left out.", "Every value leaves out spin–orbit coupling, which in r²SCAN hardly changes the host's gap.", "The host was relaxed with its symmetry kept. On a coarser k-mesh that both codes took, VASP's gap with the supercell's PAW files differs from our DFT code's in HSE06 by −0.011 eV (−0.2%), and in DD-RSH-CAM by −0.051 eV (−0.8%). The conduction-band bottom is set by our DFT code's gap, so depths below it from VASP's cells would change by as much against VASP's own.", "DD-RSH-CAM's share of exact exchange comes from the electronic permittivity in r²SCAN, and wasn't made self-consistent. Fitted to the screening in the random-phase approximation on r²SCAN's bands, its inverse range is 1.42 Å⁻¹.", "The search can still miss a lower structure. In 91 settled defects of a random sample, twelve further random starting structures at each charge that they held lowered the least energy at some Fermi level by over 0.1 eV in 11, in r²SCAN's first supercell. The median of those falls was 0.4 eV (17% of the gap), and the largest 1.9 eV. Counting unstable charges too, 27 of 424 states fell by over 0.1 eV. This record's values include no such further random structures.", "At a charge of +1 and 0, the stage with random starts replaced the search's earlier state, for a gain of under 0.5 eV. That earlier state didn't go on to any larger supercell or hybrid, where it could be the lower. ", "To scale any error here, 0.1 eV is 1.9% of this crystal's gap in HSE06. The tests and other runs of ours that the methods' notes cite mostly used earlier builds of the programs."], "on r²SCAN": ["Aligned by the mean electrostatic potential, HSE06's valence-band top lies 0.62 eV below r²SCAN's, and its conduction-band bottom 0.05 eV above r²SCAN's, whose gap is 4.67 eV with the supercell's settings. Unless it is said below, a deep level stays put while those edges move, so its depth changes by that edge's shift.", "With r²SCAN, VASP also relaxed the states that are stable or nearly so in a larger supercell, of 128 atoms whose images lie 11.9 Å apart, and corrected them likewise. That changed their energies by −0.05 eV at +4, +0.04 eV at +3, +0.10 eV at +2, −0.03 eV at +1, +0.04 eV at 0, +0.25 eV at −1 and +0.44 eV at −2. The results include those changes, while the structures and the relaxation that follows a capture are the first cell's. Any other charge takes the change of the nearest one that was repeated. Counting from the valence-band top, the first cell alone gave (+4/+3) at 0.93 eV; (+3/+2) at 1.37 eV; (+2/+1) at 2.33 eV; (+1/0) at 2.71 eV; (0/−1) at 3.37 eV; (−1/−2) at 3.96 eV. A still larger cell might move (+2/+1), (0/−1) and (−1/−2) by up to as much again, either way.", "At a charge of +2, it has 3 N at 1.52 Å. At a charge of +1, with one unpaired electron and 69% of the atoms' spin on one N and one C, it has 1 N at 1.26 Å, and one N atom has moved 0.7 Å away from it. At a charge of +3, with one unpaired electron and 58% of the atoms' spin on one C, it has 3 N at 1.43 Å. At a charge of +4, it has 3 N at 1.37 Å. At a charge of 0, with two unpaired electrons and 73% of the atoms' spin on one C and one N, it has 1 N at 1.34 Å, and one N atom has moved 0.8 Å away from it.", "At a charge of −4 it or the atoms near it can rearrange, but the best such structure that was found misses being stable by 0.59 eV where it comes nearest: it has 4 Al at 1.86 to 1.98 Å, and one N atom has moved 2.4 Å away from it.", "At a charge of 0 the defect can capture a hole from the valence-band top, which frees 2.78 eV. The atoms then move, by 1.1 amu^½ Å in mass-weighted distance, and give 0.82 eV to phonons, so the emission peaks at 1.96 eV. Of that relaxation, 0.24 eV is the correction for the cell's size, mostly for the ions' polarisation beyond it. The motion and its forces are only those within the cell. By the forces that set off that motion, the phonons' mean energy is 118 meV, and so the Huang–Rhys factor is 7.0. That makes the band 0.73 eV wide at half its height in the cold, and 0.74 eV at 300 K. The two states' parabolas cross 1.2 eV up, which is the classical barrier to capture without light. Any error in HSE06's gap passes into these energies. Stiff modes rule the phonons' mean energy, so the Huang–Rhys factor is a lower bound. The hole is taken from its band's edge, though by this method it first traps itself in this crystal, by 0.40 eV, which would lower the zero-phonon line by as much. In our tests of an earlier version of this method in GaN, emission peaks were 0.15 to 0.9 eV too low, or 4 to 26% of its gap.", "With the Fermi level less than 0.52 eV above the valence-band top its energy is below zero, so it would form until it had pushed the Fermi level back.", "The size correction reaches 4.4 eV in the first supercell, so the energy at a charge of +4, +3 and −4 is less sure. Its structure at a charge of −1 and −2 isn't described here, and may differ by bonds that are broken or made. HSE06 often makes so wide a gap too narrow, by a few tenths of an eV or, in the widest, by over 2 eV, so levels may lie further from one edge or both than is given, and one just inside the true gap may be missed. The edges' error also passes into the formation energies of charged states, and of those with a shallow or localised carrier.", "The chemical potentials rest on energies at 0 K in r²SCAN, by our DFT code, of the elements, the host and any competing phases, each relaxed within its symmetry and searched for lower magnetic states in small cells. Those phases were picked from lists of known and predicted crystals by earlier calculations and learned potentials' estimates, so one may have been missed. Unmeasured cells that seem to be only the host with a little of the guest weren't counted."], "on HSE06": ["Our DFT code then relaxed the perfect cell and ten of the defect's structures in HSE06, on the same lattice. The perfect cell's atoms moved by up to 0.01 Å, which gained 0.01 eV, and the defect's structures were given the same moves beforehand. The valence-band top and the gap of 5.35 eV are HSE06's by our DFT code for the crystal's own cell, whose atoms were relaxed likewise, but on a k-mesh and with its symmetry kept. That hardly changed the gap.", "At each structure's end our DFT code searched for a lower electronic state, with the net spin free. The atoms were held in that search, so it can miss a state that is lower only once they have moved. For the states that count it found none more than 0.03 eV lower.", "With r²SCAN, VASP also relaxed the states that are stable or nearly so in a larger supercell, of 128 atoms whose images lie 11.9 Å apart, and corrected them likewise. That changed their energies by −0.05 eV at +4, +0.04 eV at +3, +0.10 eV at +2, −0.03 eV at +1, +0.04 eV at 0, +0.25 eV at −1 and +0.44 eV at −2. HSE06 wasn't run in that cell, and its energies at those charges are given the same changes. A still larger cell might move a level by up to as much again, either way. Any other charge takes the change of the nearest one that was repeated.", "As the Fermi level rises through the gap, the defect's charge goes from +4 to +3, then +2, then +1, then 0, then −1, then −2. (+4/+3) lies 1.08 eV above the valence-band top and 4.27 eV below the conduction-band bottom. (+3/+2) lies 1.38 eV above the valence-band top and 3.96 eV below the conduction-band bottom. (+2/+1) lies 2.29 eV above the valence-band top and 3.06 eV below the conduction-band bottom. (+1/0) lies 2.80 eV above the valence-band top and 2.55 eV below the conduction-band bottom. (0/−1) lies 3.48 eV above the valence-band top and 1.86 eV below the conduction-band bottom. (−1/−2) lies 4.03 eV above the valence-band top and 1.32 eV below the conduction-band bottom.", "Counting from the valence-band top, the study from r²SCAN's energies, in the same gap, has (+4/+3) at 1.03 eV; (+3/+2) at 1.42 eV; (+2/+1) at 2.19 eV; (+1/0) at 2.78 eV; (0/−1) at 3.57 eV; (−1/−2) at 4.15 eV.", "At a charge of +2, it has 3 N at 1.52 Å. At a charge of +3, with one unpaired electron and 39% of the atoms' spin on one C, it has 3 N at 1.44 Å. At a charge of +1, with one unpaired electron and 64% of the atoms' spin on one N and one C, it has 1 N at 1.25 Å, and one N atom has moved 0.7 Å away from it. At a charge of +4, it has 3 N at 1.37 Å. At a charge of 0, with two unpaired electrons and 63% of the atoms' spin on one C and one N, it has 1 N at 1.33 Å, and one N atom has moved 0.8 Å away from it.", "At a charge of −4 it can rearrange, but the best such structure that was found misses being stable by 0.44 eV where it comes nearest: it has 4 Al at 1.87 to 1.98 Å, and one N atom has moved 2.4 Å away from it.", "The defect's own relaxation in HSE06 gained 0.02 eV at +4, 0.01 eV at +3, 0.00 eV at +2, 0.02 eV at +1, 0.01 eV at 0, 0.01 eV at −1, 0.01 eV at −2, 0.01 eV at −3 and 0.01 eV at −4.", "At a charge of 0 the defect can capture a hole from the valence-band top, which frees 2.80 eV. The atoms then move, by 1.2 amu^½ Å in mass-weighted distance, and give 0.93 eV to phonons, so the emission peaks at 1.87 eV. Of that relaxation, 0.26 eV is the correction for the cell's size, mostly for the ions' polarisation beyond it. The motion and its forces are only those within the cell. By the forces that set off that motion, the phonons' mean energy is 127 meV, and so the Huang–Rhys factor is 7.4. That makes the band 0.81 eV wide at half its height in the cold, and 0.82 eV at 300 K. The two states' parabolas cross 0.93 eV up, which is the classical barrier to capture without light. Any error in HSE06's gap passes into these energies. Stiff modes rule the phonons' mean energy, so the Huang–Rhys factor is a lower bound. This hybrid's light, as it's calculated here, wasn't checked against measurement.", "HSE06 often makes so wide a gap too narrow, by a few tenths of an eV or, in the widest, by over 2 eV, so levels may lie further from one edge or both than is given, and one just inside the true gap may be missed.", "The search can miss holes that are trapped on separate anions, and the hybrid was given a further start for them only where its notes say so, on one choice of atoms. So a state with several holes may lie lower than any here, by some tenths of an eV or more, which would move or add levels on the valence band's side."], "on DD-RSH-CAM": ["Our DFT code then relaxed the perfect cell and ten of the defect's structures in DD-RSH-CAM, on the same lattice. The perfect cell's atoms moved by up to 0.01 Å, which gained 0.01 eV, and the defect's structures were given the same moves beforehand. The valence-band top and the gap of 6.00 eV are DD-RSH-CAM's by our DFT code for the crystal's own cell, whose atoms were relaxed likewise, but on a k-mesh and with its symmetry kept. That hardly changed the gap. DD-RSH-CAM's share of exact exchange falls from 100% at short range to 22% at long range, which is the inverse of the crystal's electronic permittivity, and is half way between at 0.3 Å.", "At each structure's end our DFT code searched for a lower electronic state, with the net spin free. The atoms were held in that search, so it can miss a state that is lower only once they have moved. For the states that count it found none more than 0.03 eV lower.", "With r²SCAN, VASP also relaxed the states that are stable or nearly so in a larger supercell, of 128 atoms whose images lie 11.9 Å apart, and corrected them likewise. That changed their energies by −0.05 eV at +4, +0.04 eV at +3, +0.10 eV at +2, −0.03 eV at +1, +0.04 eV at 0, +0.25 eV at −1 and +0.44 eV at −2. DD-RSH-CAM wasn't run in that cell, and its energies at those charges are given the same changes. A still larger cell might move a level by up to as much again, either way. Any other charge takes the change of the nearest one that was repeated.", "As the Fermi level rises through the gap, the defect's charge goes from +4 to +3, then +2, then +1, then 0, then −1, then −2. (+4/+3) lies 1.63 eV above the valence-band top and 4.37 eV below the conduction-band bottom. (+3/+2) lies 1.95 eV above the valence-band top and 4.05 eV below the conduction-band bottom. (+2/+1) lies 2.58 eV above the valence-band top and 3.42 eV below the conduction-band bottom. (+1/0) lies 3.35 eV above the valence-band top and 2.65 eV below the conduction-band bottom. (0/−1) lies 4.12 eV above the valence-band top and 1.88 eV below the conduction-band bottom. (−1/−2) lies 4.65 eV above the valence-band top and 1.36 eV below the conduction-band bottom.", "Counting from the valence-band top, the study from r²SCAN's energies, in HSE06's gap of 5.3 eV, has (+4/+3) at 1.03 eV; (+3/+2) at 1.42 eV; (+2/+1) at 2.19 eV; (+1/0) at 2.78 eV; (0/−1) at 3.57 eV; (−1/−2) at 4.15 eV. That puts (+4/+3) 4.32 eV, (+3/+2) 3.92 eV, (+2/+1) 3.15 eV, (+1/0) 2.56 eV, (0/−1) 1.77 eV and (−1/−2) 1.19 eV below HSE06's conduction-band bottom.", "At a charge of +2, it has 3 N at 1.52 Å. At a charge of +3, with one unpaired electron and 40% of the atoms' spin on one C, it has 3 N at 1.44 Å. At a charge of +1, with one unpaired electron and 65% of the atoms' spin on one N and one C, it has 1 N at 1.24 Å, and one N atom has moved 0.7 Å away from it. At a charge of +4, it has 3 N at 1.36 Å. At a charge of 0, with two unpaired electrons and 64% of the atoms' spin on one C and one N, it has 1 N at 1.33 Å, and one N atom has moved 0.8 Å away from it.", "At a charge of −4 it can rearrange, but the best such structure that was found misses being stable by 0.24 eV where it comes nearest: it has 4 Al at 1.87 to 1.98 Å, and one N atom has moved 2.4 Å away from it.", "The defect's own relaxation in DD-RSH-CAM gained 0.04 eV at +4, 0.01 eV at +3, 0.01 eV at +2, 0.04 eV at +1, 0.02 eV at 0, 0.01 eV at −1, 0.02 eV at −2, 0.01 eV at −3 and 0.02 eV at −4.", "At a charge of 0 the defect can capture a hole from the valence-band top, which frees 3.35 eV. The atoms then move, by 1.2 amu^½ Å in mass-weighted distance, and give 1.00 eV to phonons, so the emission peaks at 2.35 eV. Of that relaxation, 0.26 eV is the correction for the cell's size, mostly for the ions' polarisation beyond it. The motion and its forces are only those within the cell. By the forces that set off that motion, the phonons' mean energy is 131 meV, and so the Huang–Rhys factor is 7.6. That makes the band 0.85 eV wide at half its height in the cold, and 0.86 eV at 300 K. The two states' parabolas cross 1.4 eV up, which is the classical barrier to capture without light. Any error in DD-RSH-CAM's gap passes into these energies. Stiff modes rule the phonons' mean energy, so the Huang–Rhys factor is a lower bound. This hybrid's light, as it's calculated here, wasn't checked against measurement.", "The search can miss holes that are trapped on separate anions, and the hybrid was given a further start for them only where its notes say so, on one choice of atoms. So a state with several holes may lie lower than any here, by some tenths of an eV or more, which would move or add levels on the valence band's side."]}, "run_times": ["HSE06 single point, with a search for lower states, in our DFT code, 2 runs (64 to 65 atoms): 134 to 248 s each on 8 vCPUs (AMD EPYC, Intel Xeon).", "HSE06 relaxation, with a search for lower states, in our DFT code, 11 runs (64 to 65 atoms): 147 to 562 s each on 8 vCPUs (AMD EPYC, Intel Xeon).", "HSE06 band edges of the host in our DFT code (16 atoms): 15 s on 16 vCPUs (AMD EPYC).", "HSE06 relaxation of the host's own cell in our DFT code (16 atoms): 73 s on 8 vCPUs (Intel Xeon).", "HSE06 band edges of the host in our DFT code (16 atoms): 43 s on 8 vCPUs (AMD EPYC).", "DD-RSH-CAM single point, with a search for lower states, in our DFT code, 2 runs (64 to 65 atoms): 209 to 623 s each on 8 vCPUs (AMD EPYC, Intel Xeon).", "DD-RSH-CAM relaxation, with a search for lower states, in our DFT code, 11 runs (64 to 65 atoms): 291 to 1,591 s each on 8 vCPUs (AMD EPYC, Intel Xeon).", "DD-RSH-CAM band edges of the host in our DFT code (16 atoms): 23 s on 16 vCPUs (AMD EPYC).", "DD-RSH-CAM relaxation of the host's own cell in our DFT code (16 atoms): 127 s on 8 vCPUs (Intel Xeon).", "DD-RSH-CAM band edges of the host in our DFT code (16 atoms): 192 s on 8 vCPUs (Intel Xeon).", "HSE06 single point of a reference in our DFT code (4 atoms): 26 s on 8 vCPUs (AMD EPYC).", "r²SCAN single point, with a search for lower states, in our DFT code, 8 runs (64 to 65 atoms): 47 to 151 s each on 8 vCPUs (AMD EPYC, Intel Xeon).", "r²SCAN single point of a reference in our DFT code (4 atoms): 4 s on 8 vCPUs (AMD EPYC).", "G₀W₀ of the host in our DFT code (16 atoms): 19 s on 16 vCPUs (AMD EPYC).", "G₀W₀ of a doped supercell in our DFT code, 3 runs (65 atoms): 28 to 72 s each on 16 vCPUs (Intel Xeon)."]}